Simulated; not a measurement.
{"formula": "SrNiF4", "space_group": "Cmc2_1", "property": "Raman spectrum", "method": {"name": "harmonic modes at Γ, from force constants by displacements in r²SCAN+U, and Born charges and Raman tensors by perturbation theory in PBEsol, with Placzek's formula for a powder's areas at 532 nm and 300 K, off resonance", "program": "The DFT code, with our own scripts for the modes, their symmetries and their areas", "known_error": "In our tests on 11 magnets with a gap, ten of them with a U, half of 62 measured Raman lines were met within 1.2%, and nine in ten within 3.8%."}, "notes": ["Strongest means of largest area. Widths aren't calculated, and a narrow line may stand taller.", "At third order the DFT code takes a magnet only in a GGA without a U, whose gap is usually far too narrow, and the response may then be several times too large. So the lines' areas, the permittivity and any longitudinal frequency are unsettled, and nothing that rests on them counts as a value.", "Only a few kinds of bond are examined in naming a mode's motion, so it may also stretch others.", "The magnetic order has less symmetry than the atoms, and the modes are averaged over its domains, so any splitting that it causes is left out.", "Scattering by magnons is left out.", "Wavevectors q are in the reciprocal axes of the conventional cell.", "The remaining notes are on the crystal's structure and ground state.", "In our tests on five chlorides and bromides, the gap in r²SCAN with a U was up to 1.5 eV too narrow. We have tested no fluoride, whose gap may be several eV too narrow.", "r²SCAN+U can choose the wrong magnetic order, or give one to a crystal that really has none."], "caution": "Some of these results are doubtful; see the notes after them.", "structure": {"cell": {"a": 4, "b": 14.393, "c": 5.588}, "sites": [["Sr", "4a", 0, 0.1558, 0], ["Ni", "4a", 0, 0.4129, 0.0545], ["F", "4a", 0, 0.0863, 0.5695], ["F", "4a", 0, 0.2962, 0.2499], ["F", "4a", 0, 0.3364, 0.7624], ["F", "4a", 0, 0.4656, 0.3906]], "relaxed_in": "r²SCAN+U (U = 2.4 eV on Ni)", "starting_structure": "a calculated one from the Materials Project"}, "values": {"lines_allowed_by_symmetry": 33, "strongest_line_cm-1": null, "strongest_line_percent_of_area": null, "strongest_line_efficiency_1e-9_per_cm_per_sr": null, "total_efficiency_1e-9_per_cm_per_sr": null, "lines": [{"frequency_cm-1": 60, "symmetry": "B2", "area_percent_of_strongest": null, "kinetic_energy_and_motion": "Sr 56%, F 35%"}, {"frequency_cm-1": 92, "symmetry": "A1", "area_percent_of_strongest": null, "kinetic_energy_and_motion": "Sr 85%"}, {"frequency_cm-1": 97, "symmetry": "A2", "area_percent_of_strongest": null, "kinetic_energy_and_motion": "Sr 69%, Ni 17%"}, {"frequency_cm-1": 113, "symmetry": "B2", "area_percent_of_strongest": null, "kinetic_energy_and_motion": "F 50%, Sr 27%, Ni 23%"}, {"frequency_cm-1": 116, "symmetry": "B1", "area_percent_of_strongest": null, "kinetic_energy_and_motion": "Sr 39%, F 38%, Ni 23%"}, {"frequency_cm-1": 120, "symmetry": "A1", "area_percent_of_strongest": null, "kinetic_energy_and_motion": "F 64%, Ni 22%"}, {"frequency_cm-1": 155, "symmetry": "A2", "area_percent_of_strongest": null, "kinetic_energy_and_motion": "Ni 59%, Sr 26%, F 16%"}, {"frequency_cm-1": 162, "symmetry": "A1", "area_percent_of_strongest": null, "kinetic_energy_and_motion": "F 49%, Sr 28%, Ni 23%"}, {"frequency_cm-1": 177, "symmetry": "B2", "area_percent_of_strongest": null, "kinetic_energy_and_motion": "Sr 59%, F 38%"}, {"frequency_cm-1": 183, "symmetry": "A2", "area_percent_of_strongest": null, "kinetic_energy_and_motion": "F 100%"}, {"frequency_cm-1": 183, "symmetry": "A1", "area_percent_of_strongest": null, "kinetic_energy_and_motion": "F 78%"}, {"frequency_cm-1": 186, "symmetry": "B2", "area_percent_of_strongest": null, "kinetic_energy_and_motion": "F 85%"}, {"frequency_cm-1": 205, "symmetry": "B1", "area_percent_of_strongest": null, "kinetic_energy_and_motion": "F 72%"}, {"frequency_cm-1": 211, "symmetry": "A1", "area_percent_of_strongest": null, "kinetic_energy_and_motion": "F 90%"}, {"frequency_cm-1": 216, "symmetry": "B2", "area_percent_of_strongest": null, "kinetic_energy_and_motion": "F 72%, Ni 16%"}, {"frequency_cm-1": 224, "symmetry": "A2", "area_percent_of_strongest": null, "kinetic_energy_and_motion": "F 98%"}, {"frequency_cm-1": 243, "symmetry": "A1", "area_percent_of_strongest": null, "kinetic_energy_and_motion": "F 85%"}, {"frequency_cm-1": 252, "symmetry": "B1", "area_percent_of_strongest": null, "kinetic_energy_and_motion": "F 74%, Ni 21%"}, {"frequency_cm-1": 253, "symmetry": "B2", "area_percent_of_strongest": null, "kinetic_energy_and_motion": "F 75%, Ni 25%"}, {"frequency_cm-1": 273, "symmetry": "B2", "area_percent_of_strongest": null, "kinetic_energy_and_motion": "F 84%"}, {"frequency_cm-1": 275, "symmetry": "A1", "area_percent_of_strongest": null, "kinetic_energy_and_motion": "F 52%, Ni 37%"}, {"frequency_cm-1": 283, "symmetry": "B1", "area_percent_of_strongest": null, "kinetic_energy_and_motion": "F 98%"}, {"frequency_cm-1": 290, "symmetry": "A2", "area_percent_of_strongest": null, "kinetic_energy_and_motion": "F 90%"}, {"frequency_cm-1": 307, "symmetry": "A1", "area_percent_of_strongest": null, "kinetic_energy_and_motion": "F 73%, Ni 27%"}, {"frequency_cm-1": 341, "symmetry": "B2", "area_percent_of_strongest": null, "kinetic_energy_and_motion": "F 71%, Ni 26%"}, {"frequency_cm-1": 350, "symmetry": "A1", "area_percent_of_strongest": null, "kinetic_energy_and_motion": "F 97%; stretches Ni–F"}, {"frequency_cm-1": 389, "symmetry": "B2", "area_percent_of_strongest": null, "kinetic_energy_and_motion": "F 74%, Ni 25%; stretches Ni–F"}, {"frequency_cm-1": 427, "symmetry": "B2", "area_percent_of_strongest": null, "kinetic_energy_and_motion": "F 88%; stretches Ni–F"}, {"frequency_cm-1": 449, "symmetry": "A1", "area_percent_of_strongest": null, "kinetic_energy_and_motion": "F 81%, Ni 18%; stretches Ni–F"}, {"frequency_cm-1": 461, "symmetry": "A2", "area_percent_of_strongest": null, "kinetic_energy_and_motion": "F 83%, Ni 17%; stretches Ni–F"}, {"frequency_cm-1": 462, "symmetry": "A1", "area_percent_of_strongest": null, "kinetic_energy_and_motion": "F 85%, Ni 15%; stretches Ni–F"}, {"frequency_cm-1": 463, "symmetry": "B1", "area_percent_of_strongest": null, "kinetic_energy_and_motion": "F 84%, Ni 16%; stretches Ni–F"}, {"frequency_cm-1": 508, "symmetry": "B2", "area_percent_of_strongest": null, "kinetic_energy_and_motion": "F 94%; stretches Ni–F"}], "optical_modes_by_where_symmetry_allows_them": {"Raman": "6A2", "Raman and infrared": "11A1 + 5B1 + 11B2"}, "mean_electronic_permittivity_in_PBEsol": null}, "ground_state": {"method": "r²SCAN+U", "program": "dft", "energy_above_hull_meV_per_atom": 14, "magnetic_order": "antiferromagnetic"}, "notes_on_the_results": {"notes": ["By the unsettled areas, the line of largest area, at 243 cm⁻¹ and of symmetry A1, has an efficiency of 56.0 × 10⁻⁹ per cm and steradian, and 17% of the area of all the transverse lines. Together, they have 335 × 10⁻⁹ per cm and steradian.", "The line at 60 cm⁻¹ is 88% as strong as the strongest, so a small error could make them change places.", "In the vibration at 243 cm⁻¹, with the largest move of an atom taken as 0.1 Å, the first-order changes of length include −0.04 to +0.08 Å for Ni–F (1.97 to 2.03 Å long, and changing most at 2.03) and −0.09 to +0.06 Å for Sr–F (2.46 to 2.92 Å long, and changing most at 2.61).", "For the three strongest lines by the unsettled areas, the sites with at least 15% of the kinetic energy are: F1 (29%), F2 (26%) and F4 (23%) in the A1 line at 243 cm⁻¹; Sr (56%) and F3 (16%) in the B2 line at 60 cm⁻¹; F1 (51%) and F4 (36%) in the A1 line at 211 cm⁻¹. An element's sites are numbered in the structure's order.", "With a least direct gap of only 1.60 eV in PBEsol, the Raman strengths are rough, and in our test a gap of 1.2 eV gave ZnO the wrong strongest line. They grow fast as a gap narrows, so any error in the gap shows in them, and a laser of 2.33 eV that is near the real gap, or above it, gives other strengths, by resonance.", "Polar modes are given at their transverse frequencies, with only the Raman area that is scattered within about 15 cm⁻¹ of those. Their longitudinal and oblique waves scatter at other frequencies, up to 517 cm⁻¹, and are left out of the lines, the total and the shares.", "Its harmonic spectrum, by frozen waves, has a mode of 36i cm⁻¹ at q = (1/2, 1/2, 1/2), so the crystal may distort at 0 K, and all of this is for the undistorted structure."]}, "run_times": {"this_property": ["r²SCAN+U finite-difference Γ-point phonons with their ground state (24 atoms, 36 k-points, spin-polarised): 3.8 min on 16 vCPUs (AMD EPYC).", "PBEsol single point (24 atoms, 36 k-points, spin-polarised): 14 s on 4 vCPUs (AMD EPYC).", "PBEsol single point (24 atoms, 120 k-points, spin-polarised): 30 s on 16 vCPUs (Intel Xeon).", "PBEsol DFPT Raman tensors and χ⁽²⁾ with their ground state (24 atoms, 36 k-points, 96-point k-mesh for the field's response in a reduced basis, spin-polarised): 35 min on 16 vCPUs (Intel Xeon).", "PBEsol DFPT permittivity and Born charges with their ground state (24 atoms, 36 k-points, further k-points of its own for the field's response, spin-polarised): 1.9 min on 16 vCPUs (Intel Xeon).", "PBEsol single point with band energies, 2 runs (24 atoms, 120 k-points, spin-polarised): 59 s (bands at 93 k-points) and 63 s (bands at 47 k-points) on 16 vCPUs (Intel Xeon).", "Together these used 12 vCPU-hours."]}}